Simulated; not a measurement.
{"formula": "K2PtPaO6", "space_group": "Fm-3m", "property": "plasma frequency and Fermi velocity", "method": {"name": "r²SCAN", "program": "The DFT code and BoltzTraP2 26.3.1", "known_error": "In our tests on 28 metals, its plasma frequencies missed the measured ones by 13% in the median and were mostly too high, most of all in the magnets Fe and FeSn, at 1.7 and 2.6 times the measured."}, "notes": ["BoltzTraP2 interpolated the bands from 145 irreducible k-points. The sums over the Fermi surface are at 300 K, without spin–orbit coupling. The plasma frequency is Drude's, unscreened. All electrons are taken to have one mean free path λ, which isn't calculated. Correlations that make electrons heavier are left out.", "In reality an actinide's 5f bands are much changed by spin–orbit coupling and by correlation, which are left out, so these figures are only a rough guide wherever those bands reach the Fermi level.", "The remaining notes are on the crystal's structure and ground state.", "Few compounds of Pa have been made, so a missing competing phase is likelier than usual."], "structure": {"cell": {"a": 8.253}, "sites": [["K", "8c", 0.25, 0.25, 0.25], ["Pt", "4a", 0, 0, 0], ["Pa", "4b", 0.5, 0.5, 0.5], ["O", "24e", 0.2393, 0, 0]], "relaxed_in": "r²SCAN", "starting_structure": "a calculated one from the Alexandria database"}, "values": {"plasma_frequency_eV": 2.44, "rms_fermi_velocity_1e5_m_per_s": 2.65, "resistivity_times_mean_free_path_1e-16_ohm_m2": 22.0}, "ground_state": {"method": "r²SCAN", "program": "dft", "energy_above_hull_meV_per_atom": 12, "magnetic_order": "none"}, "notes_on_the_results": {"notes": ["On their own k-mesh, these sums have 0.45 states per eV and atom at the Fermi level."]}, "run_times": {"this_property": ["r²SCAN single point with band energies, 3 runs (10 atoms, 7×7×7 k-mesh): from 17 s (bands at 29 k-points) to 25 s (bands at 145 k-points) on 4 vCPUs (Intel Xeon), summing to 62 s.", "r²SCAN single point with band energies, 2 runs (10 atoms, 7×7×7 k-mesh, bands at 320 k-points): 16 to 20 s each on 16 vCPUs (Intel Xeon).", "BoltzTraP2, band interpolation and Boltzmann transport, 3 runs (10 atoms, 3 bands): from 2 s (145 irreducible k-points) to 3 s (56 irreducible k-points) on 4 vCPUs (AMD EPYC), summing to 8 s.", "Together these used 14 vCPU-minutes."]}}